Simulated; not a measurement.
{"formula": "NaBaAgGeS4", "space_group": "I-4", "property": "Bader charges", "method": {"name": "r²SCAN, with Bader's analysis of the density", "program": "our DFT code", "known_error": "In our tests on over 100 crystals, our DFT code's and VASP's mean charges of an element differed by 0.01 e in the median, and by about 0.3 e at most, in perchlorates, where our DFT code's match a calculation with all the electrons."}, "notes": ["A Bader charge is not an oxidation state: in a salt it's usually smaller, and in an alloy it also counts how the atoms share the space.", "Our own script averages the atoms' charges, and gives any maximum of the density on a bond between two like atoms of a non-metal or metalloid to those atoms.", "The remaining notes are on the crystal's structure and ground state.", "r²SCAN puts Cu's and Ag's filled d levels too high, so such a compound's gap is typically 0.6 to 1.1 eV too narrow, and can close."], "values": {"mean_charges_e": {"Na": 0.85, "Ag": 0.39, "Ba": 1.53, "Ge": 1.44, "S": -1.05}, "mean_basin_volumes_Å3": {"Na": 10.0, "Ag": 23.1, "Ba": 27.4, "Ge": 12.6, "S": 30.6}}, "structure": {"cell": {"a": 6.988, "c": 8.002}, "sites": [["Na", "2a", 0, 0, 0], ["Ag", "2b", 0, 0, 0.5], ["Ba", "2c", 0, 0.5, 0.25], ["Ge", "2d", 0, 0.5, 0.75], ["S", "8g", 0.1777, 0.3054, 0.5945]], "relaxed_in": "r²SCAN", "starting_structure": "a calculated one from the Open Quantum Materials Database"}, "ground_state": {"method": "r²SCAN", "program": "our DFT code", "energy_above_hull_meV_per_atom": 3, "magnetic_order": "none"}, "run_times": {"this_property": ["Our DFT code, r²SCAN single point with Bader charges (8 atoms, 192 k-points): 21 s on 4 vCPUs (Intel Xeon)."]}}